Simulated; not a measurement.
{"formula": "FePt", "space_group": "P4/mmm", "property": "sound speeds, the Debye temperature, and rough estimates of the thermal conductivity", "method": {"name": "Christoffel's equation for sound, starting from the crystal as relaxed in rVV10", "program": "VASP 6.6.1", "run_in": "rVV10", "by_quantity": ["Debye temperature, longitudinal speed of sound, transverse speed of sound: rVV10, from the elastic constants"], "in_general": "The elastic constants, from strained cells in the ground state's own method, give the speeds and the Debye temperature. Cahill's model gives the conductivity of a glass, and Slack's formula a rough one for the crystal, with no scattering calculated and the anharmonicity guessed from Poisson's ratio. In our test on 51 measured crystals, with r²SCAN's elastic constants, Slack's was typically off by a factor of 2.6, either way. The ground state's own program gives the stresses. Our own scripts fit the elastic constants to them, and apply the published formulas."}, "structure": {"cell": {"a": 2.753, "c": 3.787}, "sites": [["Fe", "1a", 0, 0, 0], ["Pt", "1d", 0.5, 0.5, 0.5]], "relaxed_in": "rVV10", "starting_structure": "a measured one from the Crystallography Open Database"}, "values": {"longitudinal_sound_speed_of_a_polycrystal_in_km/s": 4.66, "shear_sound_speed_of_a_polycrystal_in_km/s": 2.48, "Debye_mean_of_the_sound_speeds_in_km/s": 2.74, "highest_sound_speed_in_any_direction_in_km/s": 4.99, "lowest_sound_speed_in_any_direction_in_km/s": 1.87, "acoustic_impedance_of_a_polycrystal_in_MRayl": 67.7, "Debye_temperature_from_the_elastic_constants_in_K": 336, "least_lattice_thermal_conductivity_at_300_K_by_Cahill's_model_in_W/(m_K)": 0.83, "lattice_thermal_conductivity_at_300_K_by_Slack's_formula_in_W/(m_K)": null}, "notes_on_the_results": {"notes": ["Sound, from the elastic constants by VASP's rVV10: in a polycrystal 4.66 km/s lengthwise and 2.48 in shear, from a bulk modulus of 196 GPa, a shear modulus of 89.1 GPa and a density of 14.52 g/cm³. Its acoustic impedance is 67.7 MRayl.", "The three waves' speeds in km/s are 4.99, 2.70 and 1.87 along a; 4.47, 2.70 and 2.70 along c. Over all directions they range from 1.87 to 4.99.", "Debye temperature: 336 K, from a mean speed of 2.74 km/s, which is over the single crystal's directions and weights the slowest waves most.", "Cahill's model gives 0.83 W/(m K) at 300 K for the conductivity that its lattice would have as a glass, which is roughly the least that it could have.", "In rVV10 it is a metal, whose electrons carry and scatter heat, so Slack's estimate is left out."]}, "run_times": {"this_calculation": ["The learned potential PET-OMat, finite-difference Hessian to precondition DFT's relaxation, 5 runs (2 atoms): 1 s each on 4 vCPUs (AMD EPYC), summing to 5 s.", "VASP, rVV10 relaxation in a fixed cell for the elastic constants, 5 runs (2 atoms, 19,800 k-points, spin-polarised, 1 step): 6.9 to 64 min each on 16 vCPUs, summing to 2.8 h.", "Together these used 46 vCPU-hours."]}}